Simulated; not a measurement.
{"formula": "Sr2Ag2SeSF2", "space_group": "P4mm", "property": "phonon spectrum", "method": {"name": "harmonic phonons by finite displacements in r²SCAN", "program": "Our DFT code for the forces and phonopy 4.13 for the interpolation, with our own scripts for the force constants and sums", "known_error": "In our tests of r²SCAN, 11 of 136 crystals with a measured structure had an imaginary mode, and in 7 crystals whose lowest mode was at 20i to 73i cm⁻¹, VASP's lay within 9 cm⁻¹ of it."}, "notes": ["The LO–TO splitting is from Born charges and ε∞ found by perturbation theory in our DFT code with r²SCAN.", "The optical frequencies at Γ are without the shift of the longitudinal modes.", "The zone's boundary is listed only where a wave doubles the cell.", "A negative frequency is an imaginary one.", "Wavevectors q are in the reciprocal axes of the conventional cell.", "The remaining notes are on the crystal's structure and ground state.", "r²SCAN puts Cu's and Ag's filled d levels too high, so such a compound's gap is typically 0.6 to 1.1 eV too narrow, and can close."], "caution": "Some of these results are doubtful; see the notes after them.", "structure": {"cell": {"a": 4.113, "c": 9.226}, "sites": [["Ag", "2c", 0.5, 0, 0], ["Sr", "1a", 0, 0, 0.3355], ["Sr", "1b", 0.5, 0.5, 0.6381], ["Se", "1a", 0, 0, 0.7975], ["S", "1b", 0.5, 0.5, 0.1881], ["F", "2c", 0.5, 0, 0.4876]], "relaxed_in": "r²SCAN", "starting_structure": "a calculated one from the Open Quantum Materials Database"}, "values": {"has_imaginary_modes": null, "highest_frequency_cm-1": 372, "optical_frequencies_at_gamma_cm-1": [38, 38, 62, 88, 88, 92, 109, 109, 116, 116, 142, 161, 161, 164, 221, 228, 228, 232, 294, 294, 306], "highest_longitudinal_frequency_at_gamma_cm-1": 372, "frequencies_at_zone_boundary_cm-1": {"M": [-6, 31, 55, 55, 87, 98, 109, 110, 116, 116, 145, 145, 157, 172, 172, 198, 208, 210, 213, 213, 246, 246, 321, 328], "A": [-6, 31, 55, 55, 89, 102, 104, 108, 116, 116, 146, 146, 158, 172, 172, 198, 208, 211, 213, 213, 246, 246, 320, 328], "Z": [27, 27, 43, 43, 55, 62, 73, 82, 82, 102, 102, 122, 122, 157, 161, 161, 179, 228, 228, 232, 247, 294, 294, 372], "X": [55, 57, 71, 73, 76, 77, 92, 95, 98, 100, 108, 145, 145, 146, 170, 173, 203, 217, 251, 254, 258, 266, 290, 291], "R": [56, 58, 72, 73, 78, 80, 85, 90, 94, 98, 108, 143, 146, 151, 169, 173, 203, 217, 254, 255, 258, 266, 288, 291]}, "dispersion_cm-1": {"(ζ, 0, 0)": {"ζ = 0": [0, 0, 0, 38, 44, 62, 88, 90, 92, 109, 112, 116, 138, 142, 161, 164, 177, 221, 228, 232, 280, 294, 294, 306], "ζ = 1/8*": [22, 25, 37, 46, 55, 62, 82, 89, 98, 108, 116, 121, 140, 144, 160, 163, 183, 218, 230, 233, 281, 292, 293, 302], "ζ = 1/4*": [40, 47, 53, 61, 64, 76, 88, 88, 95, 105, 114, 136, 145, 148, 156, 163, 193, 215, 237, 238, 274, 286, 291, 296], "ζ = 3/8*": [56, 57, 58, 67, 80, 82, 85, 87, 101, 106, 111, 140, 145, 149, 165, 168, 201, 215, 244, 248, 263, 276, 291, 292], "ζ = 1/2": [55, 57, 71, 73, 76, 77, 92, 95, 98, 100, 108, 145, 145, 146, 170, 173, 203, 217, 251, 254, 258, 266, 290, 291]}, "(ζ, ζ, 0)": {"ζ = 0": [0, 0, 0, 38, 44, 62, 88, 90, 92, 109, 112, 116, 138, 142, 161, 164, 177, 221, 228, 232, 280, 294, 294, 306], "ζ = 1/8*": [24, 34, 50, 52, 62, 65, 77, 91, 99, 112, 121, 126, 137, 144, 162, 169, 183, 217, 225, 235, 282, 284, 295, 303], "ζ = 1/4*": [25, 55, 56, 73, 76, 77, 86, 98, 103, 126, 128, 137, 146, 149, 162, 189, 197, 213, 217, 240, 256, 268, 304, 312], "ζ = 3/8*": [20, 47, 55, 56, 84, 91, 100, 107, 110, 120, 141, 147, 155, 164, 167, 204, 206, 209, 213, 222, 244, 253, 316, 323], "ζ = 1/2": [-6, 31, 55, 55, 87, 98, 109, 110, 116, 116, 145, 145, 157, 172, 172, 198, 208, 210, 213, 213, 246, 246, 321, 328]}, "(0, 0, ζ)": {"ζ = 0": [0, 0, 0, 38, 38, 62, 88, 88, 96, 109, 109, 116, 116, 154, 161, 161, 179, 228, 228, 232, 246, 294, 294, 372], "ζ = 1/8*": [11, 11, 17, 39, 39, 62, 88, 88, 94, 107, 107, 118, 118, 155, 161, 161, 179, 228, 228, 232, 246, 294, 294, 372], "ζ = 1/4*": [20, 20, 32, 40, 40, 62, 86, 86, 88, 105, 105, 120, 120, 156, 161, 161, 179, 228, 228, 232, 247, 294, 294, 372], "ζ = 3/8*": [25, 25, 42, 42, 47, 62, 79, 83, 83, 103, 103, 121, 121, 157, 161, 161, 179, 228, 228, 232, 247, 294, 294, 372], "ζ = 1/2": [27, 27, 43, 43, 55, 62, 73, 82, 82, 102, 102, 122, 122, 157, 161, 161, 179, 228, 228, 232, 247, 294, 294, 372]}}, "density_of_states": {"bin_width_cm-1": 20, "percent_of_modes": [0, 3, 11, 7, 12, 10, 5, 10, 7, 2, 9, 5, 6, 4, 4, 4, 1, 0, 0], "percent_imaginary": "<0.1"}, "mean_frequency_cm-1": null, "zero_point_energy_meV_per_atom": null, "vibrational_entropy_J_per_K_mol_atoms": null, "isochoric_heat_capacity_J_per_K_mol_atoms": null}, "ground_state": {"method": "r²SCAN", "program": "our DFT code", "energy_above_hull_meV_per_atom": 1, "magnetic_order": "none"}, "notes_on_the_results": {"notes": ["The force constants are from frozen waves at 7 distinct wavevectors, on a superlattice that is at least 11 Å across. One more wave was calculated, where the interpolation was imaginary.", "It isn't settled whether any mode is imaginary. The lowest calculated mode is 6i cm⁻¹ at q = (1/2, 1/2, 1/4). That mode's stiffness is within the calculation's noise of zero. It has 100% of its kinetic energy on Ag, and moves the atoms mostly perpendicular to c. Ag moves furthest.", "The sums over the modes don't count as values, since they need every mode to be real, which is in doubt. With every imaginary mode taken as a real one of the same size, the sums over the zone give a mean frequency of 153 cm⁻¹, a zero-point energy of 28.5 meV per atom, and at 298 K an entropy of 37.4 and a heat capacity of 23.6 J/(K·mol of atoms).", "The dispersion's lines are in the reciprocal axes of the conventional cell, and run from Γ up to the wave that doubles the primitive cell. A point with * is interpolated, which is least sure for the lowest branches, and can make a real mode imaginary. At ζ = 0 the longitudinal modes have their shift for that direction. Here the interpolation may well make the lowest modes too soft."]}, "run_times": {"this_property": ["Our DFT code, r²SCAN single point, 14 runs (8 atoms): from 15 s to 23 s (both of those: 144 k-points) on 4 vCPUs (AMD EPYC), summing to 4.7 min.", "Our DFT code, r²SCAN single point, 48 runs: from 11 s (16 atoms, 72 k-points) to 58 s (32 atoms, 49 k-points) on 16 vCPUs (AMD EPYC), summing to 20 min.", "Our DFT code, r²SCAN DFPT permittivity and Born charges with their ground state (8 atoms, 100 k-points, further k-points of its own for the field's response): 50 s on 4 vCPUs (AMD EPYC).", "phonopy, phonon spectrum and thermal properties from given force constants (8 atoms): 1 s on 4 vCPUs (AMD EPYC).", "phonopy, phonon density of states from given force constants (8 atoms): 2 s on 4 vCPUs (AMD EPYC).", "phonopy, phonon dispersion from given force constants (8 atoms): 1 s on 4 vCPUs (AMD EPYC).", "Together these used 5.7 vCPU-hours."]}}